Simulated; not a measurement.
{"material": "amorphous SiO₂/largely crystalline HfO₂ with an oxide layer of 75% Nb and 25% Ca", "family": "dipole layers between amorphous silica and largely crystalline hafnia", "design": {"dopant": "Ca", "codopant": "Nb", "share": 75}, "added_cations_1e14_per_cm2": {"Ca": 1.81, "Nb": 5.44}, "method": "Learned potentials made this structure. NEP89 quenched the two films, and PET-MAD relaxed them, and then, with every mass set to 25 u, melted the middle of the stack at 5000 K, held it at 3200 K for 4.5 ps, cooled it to 1400 K in 9 ps and then to 100 K, and relaxed it. r²SCAN at 500 eV (PAW, Γ point, dipole correction) then relaxed it for up to 12 steps, towards 0.12 eV/Å. Atoms tagged 0 stayed where the potentials put them, and those tagged 2 moved as one body. The undoped stacks' and crystalline oxides' values were calculated beforehand in the DFT code, with the same PAW files. A threshold shift is the vacuum step of a blank, which is the same stack with a layer of HfO₂, less this stack's.", "check_against_measurements": "This method missed its check: for six elements, differences between mean shifts were 0.32 V off, where 0.25 was allowed and predicting no change gives 0.44. That supports a large change's direction, and not its size. The other quantities are unchecked. No measured shift was compared for Ca. No measured shift was compared for Nb.", "limits": "There is no silicon channel, gate metal or fixed charge, and the layer was put at the interface by hand. The potentials have no explicit long-range electrostatics. PET-MAD's energies favour large dipoles more than r²SCAN's do, so it probably exaggerates differences between layers. The slab's free faces can set its gap. The melt's height is fixed by an assumed volume for each oxide, which the added thickness mostly repeats.", "note": "This is one small glass. Its step scatters from glass to glass by 0.6 to 1.2 V, depending on the layer, so only the mean of many is a prediction. A state's shares are as the DFT code divides it among the atoms, and another division would give other shares.", "zero_of_the_shifts": "The blank only adds HfO₂ to HfO₂, which should shift nothing, yet its vacuum step lies 0.26 ± 0.05 V from that of the stack with no layer, for an unknown cause. So the zero of these shifts is unsure by about that much, and those from the blank were mostly more negative than the measured ones.", "threshold_shift_of_all_cells_V": {"mean": -0.289, "standard_error": 0.073, "cells": 126, "mean_from_the_stack_with_no_layer": -0.029}, "r2SCAN": {"vacuum_step_hafnia_less_silica_eV": -1.628, "slab_gap_eV": 2.779, "highest_filled_state_shares": {"Si": 0.04, "O": 0.94, "Hf": 0.0, "Nb": 0.0, "Ca": 0.01}, "lowest_empty_state_shares": {"Si": 0.02, "O": 0.32, "Hf": 0.02, "Nb": 0.64, "Ca": 0.0}, "threshold_shift_V": -0.514, "largest_force_left_eV_per_angstrom": 0.09, "dopants": {"Ca": {"effective_coordination_number": 5.16, "oxygen_bond_angstrom": 2.376, "share_of_its_oxygens_on_Si": 0.33, "share_of_its_oxygens_on_Hf": 0.42}, "Nb": {"effective_coordination_number": 4.51, "oxygen_bond_angstrom": 1.919, "share_of_its_oxygens_on_Si": 0.26, "share_of_its_oxygens_on_Hf": 0.48}}, "Si_O_Si_bridges": 43, "oxygens_on_one_Si": 10, "O_O_bonds": 0}, "structure_from_the_learned_potentials": {"cell_angstrom": [10.5, 10.5, 30.0], "elements": "Si Si O O O Si O Si Si O O Si O O Si O O O O O O Si O O Si Si Si Si O O O Si O O O O Si O Si O O O O O Si O O O Si O O Si O Si O O Si O O O Si O Si O O O O O Si O Si O Hf O Hf O O O O O O O O O Hf Hf Hf Hf O O O O O O O Hf Hf Hf O O O O O Hf Hf O O O O Hf O Hf O O O Hf O Hf Hf O Hf O O Hf O O O O Hf Hf Hf O Hf O O O O O Hf O Hf O O O Nb O O O O O Nb O Nb O O Nb O O Ca O O Nb O O Ca O Nb O O", "tags": "1101001110111000010010110100001001100010000000110111110001011111001110111111111111212121212221121122212222212222121221221212122121211121211112221111111111111111111111111", "positions_angstrom": [[8.029, 5.418, 13.295], [5.795, 7.564, 9.834], [6.332, 1.3, 5.49], [3.367, 4.571, 12.53], [5.314, 8.679, 8.697], [4.929, 1.329, 6.344], [4.072, 2.272, 11.503], [7.327, 3.761, 10.732], [3.875, 10.266, 14.1], [9.841, 3.925, 7.217], [5.764, 4.15, 11.094], [8.411, 1.265, 11.834], [1.09, 3.598, 11.762], [1.359, 10.039, 5.737], [8.41, 9.022, 7.684], [3.289, 8.158, 5.917], [5.456, 6.79, 6.713], [8.142, 4.63, 11.875], [3.045, 9.826, 7.93], [9.927, 9.384, 7.255], [4.519, 6.682, 10.315], [8.284, 3.799, 7.679], [1.848, 1.206, 10.725], [9.899, 1.688, 11.389], [10.483, 0.13, 6.382], [10.327, 7.36, 12.578], [7.74, 1.018, 6.264], [6.879, 6.454, 7.408], [4.402, 2.863, 6.424], [0.426, 1.409, 7.252], [7.398, 2.142, 10.923], [3.821, 6.833, 6.696], [3.861, 0.31, 5.653], [5.441, 3.098, 13.629], [8.343, 4.485, 14.572], [8.003, 7.577, 7.079], [0.567, 2.962, 7.643], [3.082, 6.84, 8.174], [0.716, 2.365, 10.758], [7.867, 2.301, 7.251], [8.279, 9.181, 9.276], [9.19, 0.723, 5.511], [6.716, 6.516, 9.027], [3.444, 5.372, 6.07], [4.472, 10.071, 8.703], [1.948, 3.514, 7.069], [4.414, 2.578, 18.719], [4.16, 10.472, 10.232], [2.856, 9.693, 6.299], [9.106, 6.613, 13.42], [4.665, 7.178, 16.86], [3.503, 5.831, 9.354], [6.73, 8.133, 11.034], [9.22, 4.072, 15.853], [8.104, 3.951, 9.27], [0.556, 2.949, 9.261], [3.469, 4.04, 7.019], [3.208, 0.071, 12.677], [7.447, 10.14, 7.046], [0.19, 8.617, 13.44], [4.728, 3.548, 12.256], [3.276, 0.679, 15.318], [1.936, 4.985, 11.758], [1.025, 6.199, 12.364], [3.98, 4.497, 8.524], [5.157, 0.792, 7.877], [2.251, 5.403, 10.242], [8.241, 10.16, 11.696], [3.325, 0.88, 11.281], [7.414, 4.981, 6.983], [8.242, 8.785, 10.836], [9.487, 7.803, 11.197], [4.105, 6.645, 20.38], [9.408, 5.33, 20.646], [7.469, 1.11, 20.36], [3.389, 0.352, 18.468], [9.409, 7.829, 20.729], [9.032, 4.88, 17.288], [2.272, 2.596, 20.38], [5.577, 2.144, 16.351], [8.262, 10.343, 18.223], [9.24, 0.066, 20.569], [2.378, 9.541, 24.502], [0.606, 4.694, 18.898], [2.375, 2.857, 22.976], [0.387, 6.074, 17.162], [5.875, 8.106, 22.982], [0.507, 1.106, 20.318], [4.126, 6.703, 22.496], [2.502, 5.294, 20.515], [9.377, 9.537, 24.506], [7.625, 9.225, 22.689], [2.375, 1.481, 24.448], [9.439, 2.626, 20.856], [4.326, 8.205, 19.069], [4.128, 0.192, 24.073], [2.364, 9.114, 19.161], [9.482, 8.807, 18.884], [2.376, 6.731, 24.451], [0.626, 9.224, 22.686], [0.629, 6.704, 22.495], [0.29, 4.361, 15.685], [0.626, 3.974, 22.683], [5.876, 2.858, 22.976], [7.627, 0.19, 24.074], [2.373, 4.29, 24.502], [7.624, 6.705, 22.495], [7.3, 4.92, 19.43], [4.125, 1.454, 22.492], [7.626, 5.441, 24.075], [0.628, 1.453, 22.49], [9.376, 2.857, 22.976], [5.417, 10.011, 17.124], [5.877, 4.286, 24.505], [7.601, 2.447, 18.741], [4.125, 5.441, 24.077], [7.627, 1.453, 22.491], [7.72, 6.607, 20.428], [0.627, 5.44, 24.074], [9.376, 6.728, 24.449], [9.2, 3.842, 19.253], [4.126, 3.975, 22.688], [0.834, 7.41, 18.894], [9.376, 8.107, 22.98], [2.402, 7.823, 20.842], [4.129, 9.227, 22.685], [9.376, 1.477, 24.444], [4.022, 5.943, 14.92], [2.377, 8.107, 22.979], [4.137, 1.244, 20.344], [0.627, 0.192, 24.072], [5.802, 0.083, 20.155], [2.71, 4.071, 18.829], [5.906, 7.313, 20.954], [5.875, 9.535, 24.51], [0.585, 10.066, 18.891], [9.377, 4.288, 24.503], [9.659, 7.743, 17.143], [6.037, 3.762, 18.389], [7.671, 0.308, 15.644], [0.728, 6.229, 20.483], [5.877, 1.475, 24.443], [7.627, 3.975, 22.686], [5.873, 6.726, 24.451], [3.901, 1.381, 16.97], [7.451, 7.944, 18.889], [5.462, 0.222, 14.044], [4.574, 5.081, 19.122], [3.639, 8.719, 14.491], [2.688, 2.81, 16.965], [9.186, 1.07, 17.126], [6.16, 4.753, 16.635], [5.876, 8.436, 17.742], [1.282, 6.805, 15.431], [2.409, 5.536, 17.321], [5.826, 6.146, 15.484], [10.244, 2.073, 18.47], [5.869, 2.561, 20.88], [9.281, 8.796, 15.143], [2.378, 0.044, 20.685], [6.873, 7.646, 16.126], [6.66, 1.502, 14.721], [8.0, 1.654, 13.358], [8.585, 2.598, 16.061], [2.468, 4.304, 15.212], [10.314, 0.11, 16.192], [2.948, 7.515, 15.818], [6.57, 6.028, 13.704], [2.453, 8.673, 17.119]]}, "structure_after_r2SCAN": {"cell_angstrom": [10.5, 10.5, 30.0], "elements": "Si Si O O O Si O Si Si O O Si O O Si O O O O O O Si O O Si Si Si Si O O O Si O O O O Si O Si O O O O O Si O O O Si O O Si O Si O O Si O O O Si O Si O O O O O Si O Si O Hf O Hf O O O O O O O O O Hf Hf Hf Hf O O O O O O O Hf Hf Hf O O O O O Hf Hf O O O O Hf O Hf O O O Hf O Hf Hf O Hf O O Hf O O O O Hf Hf Hf O Hf O O O O O Hf O Hf O O O Nb O O O O O Nb O Nb O O Nb O O Ca O O Nb O O Ca O Nb O O", "tags": "1101001110111000010010110100001001100010000000110111110001011111001110111111111111212121212221121122212222212222121221221212122121211121211112221111111111111111111111111", "positions_angstrom": [[8.108, 5.283, 13.25], [5.787, 7.56, 9.829], [6.332, 1.3, 5.49], [3.395, 4.53, 12.481], [5.314, 8.679, 8.697], [4.929, 1.329, 6.344], [4.046, 2.251, 11.444], [7.338, 3.682, 10.704], [3.957, 10.064, 13.885], [9.841, 3.925, 7.217], [5.794, 4.095, 11.089], [8.424, 1.213, 11.767], [1.133, 3.521, 11.756], [1.359, 10.039, 5.737], [8.41, 9.022, 7.684], [3.289, 8.158, 5.917], [5.456, 6.79, 6.713], [8.209, 4.484, 11.848], [3.045, 9.826, 7.93], [9.927, 9.384, 7.255], [4.517, 6.668, 10.314], [8.284, 3.799, 7.679], [1.844, 1.159, 10.634], [9.91, 1.644, 11.347], [10.483, 0.13, 6.382], [10.366, 7.266, 12.518], [7.74, 1.018, 6.264], [6.879, 6.454, 7.408], [4.402, 2.863, 6.424], [0.426, 1.409, 7.252], [7.403, 2.054, 10.83], [3.821, 6.833, 6.696], [3.861, 0.31, 5.653], [5.389, 2.998, 13.603], [8.387, 4.347, 14.537], [8.003, 7.577, 7.079], [0.567, 2.962, 7.643], [3.082, 6.84, 8.174], [0.726, 2.323, 10.728], [7.867, 2.301, 7.251], [8.279, 9.181, 9.276], [9.19, 0.723, 5.511], [6.716, 6.516, 9.027], [3.444, 5.372, 6.07], [4.472, 10.071, 8.703], [1.948, 3.514, 7.069], [4.556, 2.069, 18.579], [4.192, 10.451, 10.227], [2.856, 9.693, 6.299], [9.192, 6.466, 13.38], [4.828, 7.117, 16.601], [3.504, 5.827, 9.346], [6.723, 8.123, 11.031], [9.325, 3.747, 15.701], [8.104, 3.951, 9.27], [0.556, 2.949, 9.261], [3.469, 4.04, 7.019], [3.153, 0.019, 12.585], [7.447, 10.14, 7.046], [0.25, 8.476, 13.427], [4.734, 3.492, 12.22], [3.39, 0.347, 15.19], [1.96, 4.916, 11.716], [1.046, 6.131, 12.275], [3.98, 4.497, 8.524], [5.157, 0.792, 7.877], [2.255, 5.345, 10.202], [8.278, 10.105, 11.702], [3.307, 0.859, 11.219], [7.414, 4.981, 6.983], [8.243, 8.743, 10.825], [9.468, 7.736, 11.183], [4.236, 6.104, 20.147], [9.528, 4.748, 20.466], [7.578, 0.53, 20.083], [3.402, -0.109, 18.274], [9.572, 7.227, 20.524], [9.218, 4.484, 17.17], [2.397, 1.982, 20.218], [5.696, 1.921, 16.253], [8.296, 9.78, 17.903], [9.326, -0.535, 20.272], [2.509, 8.865, 24.287], [0.743, 4.147, 18.733], [2.507, 2.181, 22.761], [0.581, 5.654, 16.946], [6.006, 7.43, 22.767], [0.637, 0.543, 20.092], [4.257, 6.026, 22.281], [2.646, 4.739, 20.336], [9.508, 8.861, 24.292], [7.756, 8.548, 22.474], [2.506, 0.805, 24.234], [9.555, 2.016, 20.636], [4.453, 7.75, 18.884], [4.259, -0.485, 23.858], [2.458, 8.556, 18.948], [9.585, 8.293, 18.695], [2.507, 6.055, 24.236], [0.757, 8.548, 22.471], [0.76, 6.027, 22.28], [0.394, 3.992, 15.456], [0.757, 3.298, 22.468], [6.007, 2.182, 22.761], [7.758, -0.486, 23.86], [2.505, 3.613, 24.288], [7.755, 6.028, 22.28], [7.427, 4.345, 19.222], [4.256, 0.777, 22.277], [7.758, 4.765, 23.86], [0.76, 0.776, 22.276], [9.507, 2.18, 22.761], [5.484, 9.811, 16.933], [6.008, 3.609, 24.29], [7.708, 1.907, 18.505], [4.257, 4.765, 23.862], [7.758, 0.776, 22.277], [7.85, 6.035, 20.209], [0.758, 4.764, 23.859], [9.508, 6.052, 24.234], [9.33, 3.308, 19.061], [4.258, 3.299, 22.473], [0.955, 6.897, 18.698], [9.507, 7.43, 22.765], [2.523, 7.232, 20.624], [4.26, 8.551, 22.47], [9.507, 0.8, 24.23], [4.208, 5.668, 14.864], [2.508, 7.431, 22.764], [4.24, 0.654, 20.125], [0.758, -0.485, 23.857], [5.938, -0.547, 19.668], [2.828, 3.561, 18.648], [6.032, 6.726, 20.739], [6.007, 8.859, 24.295], [0.705, 9.543, 18.682], [9.508, 3.611, 24.288], [9.853, 7.306, 16.91], [6.156, 3.279, 18.089], [7.685, 0.028, 15.404], [0.848, 5.656, 20.264], [6.008, 0.799, 24.228], [7.758, 3.299, 22.471], [6.004, 6.05, 24.236], [4.014, 0.96, 16.856], [7.596, 7.451, 18.766], [5.52, 0.07, 13.78], [4.719, 4.56, 18.899], [3.77, 8.479, 14.146], [2.784, 2.377, 16.826], [9.199, 0.66, 16.907], [6.331, 4.541, 16.529], [6.036, 8.301, 17.696], [1.557, 6.319, 15.222], [2.556, 5.025, 17.228], [6.01, 5.973, 15.431], [10.335, 1.546, 18.252], [5.998, 1.83, 20.697], [9.215, 8.443, 15.037], [2.513, -0.567, 20.492], [7.061, 7.476, 16.113], [6.695, 1.31, 14.59], [8.013, 1.665, 13.271], [8.662, 2.283, 15.887], [2.663, 3.982, 15.071], [10.346, -0.24, 15.965], [3.12, 7.28, 15.495], [6.672, 5.955, 13.618], [2.522, 8.277, 16.879]]}, "run_times": ["melt and quench of 2 cells with the learned potential PET-MAD, 64 runs (169 atoms): 3,051 to 6,367 s each on 4 vCPUs (AMD EPYC).", "r²SCAN relaxation, 128 runs (169 atoms): 98 to 828 s each on 16 vCPUs (AMD EPYC, Intel Xeon).", "HSE06 single point, 3 runs (169 atoms): 492 to 898 s each on 16 vCPUs (AMD EPYC, Intel Xeon)."]}